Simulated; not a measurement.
{"formula": "UIr3", "space_group": "Pm-3m", "property": "relaxed structure and formation energy", "method": {"name": "r²SCAN", "program": "dft", "known_error": "On compounds of Pa to Cm in our tests, with or without rVV10, it missed over 50 measured formation enthalpies by 0.07 to 0.08 eV per atom and 147 volumes by 2.2% on average."}, "notes": ["A learned potential took the relaxation's first steps, and DFT finished it. No distortion of lower symmetry was looked for, except any that an order of spins or orbitals brings, so the crystal may be unstable against one.", "The values with spin–orbit coupling rest on a further run, with no atom moved and the spins started along c. All the others leave it out. With Pa to Cm we haven't tested the coupling's effect on the formation energy, which can differ much between functionals.", "The hull is built from a list of measured and predicted phases of these elements, in the same method. Most of those were relaxed by a learned potential and then loosely by DFT, which in a few left the potential's cell as it was.", "In our tests the cohesive energies of 22 transition metals missed by 0.4 eV per atom on average, and a compound carries its elements' errors in proportion.", "In our tests the cohesive energies of Th to Cm missed by up to 1 eV per atom.", "The states at the Fermi level are averaged over about 0.1 eV.", "The formation energy is relative to α-U and fcc Ir.", "A partly filled 5f shell has several states in r²SCAN, and a calculation can end in one that is up to 0.1 eV per atom above the lowest, with another gap and another ranking of the magnetic orders. In our tests, r²SCAN's volumes for metals with moments on uranium ran from 4% too small to 7% too large.", "The moments on uranium are the spins alone, without the orbital moment, which opposes the spin and is usually as large or larger. The real moments on uranium, and their order, may be quite different, and in many such metals they vanish.", "Uranium has no stable isotope, so this crystal is radioactive.", "DFT can miss strong correlation in the 5f bands of uranium, so the real states at the Fermi level may be quite different.", "r²SCAN can give a metal moments that are too large, or that the real one lacks, and can choose the wrong order."], "caution": "Some of these results are doubtful; see the notes after them.", "values": {"formation_energy_eV_per_atom": -0.669, "energy_above_hull_meV_per_atom": 0, "cohesive_energy_eV_per_atom": 7.38, "band_gap_eV": 0.0, "states_at_fermi_level_per_eV_per_atom": 0.97, "unenhanced_sommerfeld_coefficient_mJ_per_K2_per_mol_of_atoms": 2.28, "density_g_per_cm3": 20.68, "volume_Å3_per_atom": 16.35, "magnetic_order": "ferromagnetic", "kind_of_order_is_decided_in_this_method": false, "net_moment_μB_per_formula_unit": 0.52, "formation_energy_with_spin_orbit_eV_per_atom": -0.732, "band_gap_with_spin_orbit_eV": 0.0, "states_at_fermi_level_with_spin_orbit_per_eV_per_atom": 1.06, "dimensions_of_bonding": 3, "is_polar": false, "nearest_neighbours_Å": {"U–Ir": 2.85}, "neighbours": {"U": "12 Ir at 2.85 Å [cuboctahedron]", "Ir": "4 U at 2.85 Å and 8 Ir at 2.85 Å [cuboctahedron]"}, "lowest_mixture_of_other_formulas": [{"formula": "UIr4", "space_group": "Imma", "share_of_atoms": 0.625, "formation_energy_eV_per_atom": -0.489, "structure_is_from": "Alexandria"}, {"formula": "UIr2", "space_group": "Fd-3m", "share_of_atoms": 0.375, "formation_energy_eV_per_atom": -0.676}], "energy_above_that_mixture_meV_per_atom": -110}, "measured": ["Measured at an unlisted temperature: a = 4.023 Å (Dwight et al., Acta Crystallographica 14, 75, 1961; COD 2310182). The relaxed volume is 0.5% larger.", "Measurements find no magnetic order, from the magnetic susceptibility (quoted by Arko et al., 1975).", "Measured: Sommerfeld coefficient 4.88 mJ/(K²·mol of atoms) (AuCu3 type, polycrystal, low-temperature specific heat).", "Measured: band gap 0 eV (AuCu3 type, a metal, no gap).", "Measured: volume 16.28 Å³/atom (diffraction)."], "structure": {"cell": {"a": 4.029}, "sites": [["U", "1a", 0, 0, 0], ["Ir", "3c", 0, 0.5, 0.5]], "relaxed_in": "r²SCAN", "before_relaxation": {"source": "a measured one from the Crystallography Open Database", "space_group": "Pm-3m", "cell": {"a": 4.023}, "sites": [["U", "1a", 0, 0, 0], ["Ir", "3c", 0, 0.5, 0.5]]}}, "notes_on_the_results": {"notes": ["Learned potentials relaxed some other structures of this formula and put them higher, and DFT didn't calculate them. The nearest are in space groups R-3m and P6_3/mmc, and are estimated to lie about 140 and 140 meV per atom higher.", "The relaxed crystal is itself among the listed phases, and the Materials Project or the COD lists a sample in its space group.", "The magnetic order is undecided, since the lowest states are too close to rank with confidence.", "Spin–orbit coupling takes its largest spin moment from 0.80 to 0.42 μB."]}, "run_times": {"relaxation_and_ground_state": ["The learned potential PET-OMat, first guess at the structure, which DFT may not use (4 atoms): 9 s on 4 vCPUs (AMD EPYC).", "r²SCAN single point, 10 runs: from 3 s (4 atoms, 500 k-points, light settings) to 1.9 min (16 atoms, 256 k-points, spin-polarised, light settings) on 4 vCPUs (AMD EPYC), summing to 4.4 min.", "r²SCAN relaxation, 2 runs (4 atoms, spin-polarised, 4 steps): 22 s (9×9×9 k-mesh) and 56 s (3,456 k-points) on 4 vCPUs (AMD EPYC).", "r²SCAN single point with band energies (4 atoms, 3,456 k-points, bands at 140 k-points, spin-polarised): 35 s on 4 vCPUs (AMD EPYC).", "r²SCAN single point with density of states (4 atoms, 2,000 k-points, spin-polarised): 20 s on 4 vCPUs (AMD EPYC).", "r²SCAN+SOC single point with density of states (4 atoms, 2,000 k-points): 7.0 min on 4 vCPUs (Intel Xeon 6975P-C).", "Together these used 55 vCPU-minutes."]}}